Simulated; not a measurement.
{"formula": "BaCu2Zn", "space_group": "Pmmn", "property": "optical response and colour of a metal", "method": {"name": "r²SCAN", "program": "dft", "known_error": "In our tests on 21 metals, its reflectance near 633 nm missed the measured one by 4 percentage points in the median, but by 19 to 28 in copper, TiN and AuAl₂, and in an earlier test by 38 in VN."}, "notes": ["The spectrum is that of independent particles, without local fields or spin–orbit coupling. The free electrons' damping isn't calculated, but taken as 0.1 eV. The transitions between bands are smeared by 0.1 eV, and their lifetimes, which would smooth peaks and dips, are left out.", "A reflectance is a flat surface's at normal incidence, and the colour is that of its mirror reflection in daylight. They and ε are means over polarisations. The film is free-standing and has that mean ε, and the sunlight is AM1.5G. The sphere is far smaller than the wavelength, and a value for a range is a mean over photon energy.", "r²SCAN puts the filled d bands of Cu too high, so any transitions from them begin too low, in a true metal by some tenths of an eV.", "The lowest plasmon is taken as the first energy at which ε₁ rises through zero with an ε₂ under 2, or under 5 if that zero is sharp. The strongest peak of energy loss can lie far higher. Over 8 eV ε₁ often grazes zero, so the plasmon can be many eV wide, and another zero could have counted. Its energy hasn't been tested against measurement."], "values": {"unscreened_plasma_energy_of_free_electrons_eV": 4.41, "least_unscreened_plasma_energy_over_polarisations_eV": 1.95, "polarisation_of_plasmon_and_onset": "along b", "lowest_plasmon_eV": 8.69, "interband_onset_eV": null, "reflectance_percent": {"450 nm": 55, "550 nm": 66, "633 nm": 67, "650 nm": 68}, "permittivity_at_633_nm": {"ε1": -8.9, "ε2": 12}, "interband_ε2": {"0.5 eV": 56, "0.75 eV": 38, "1 eV": 29, "1.25 eV": 20, "1.5 eV": 16, "2 eV": 11, "3 eV": 5.0, "5 eV": 3.8}, "plasmonic_quality_−ε1/ε2_at_633_nm": 0.75, "colour_CIELAB": {"L*": 84, "a*": -3, "b*": 8, "C*": 9}, "sunlight_absorbed_by_an_opaque_piece_percent": 34, "daylight_through_a_10_nm_film_percent": 38, "width_of_hyperbolic_range_eV": 0.0, "absorption_of_a_small_sphere_in_water_um2_per_um3": {"400 to 700 nm": 33, "700 to 1350 nm": 4.5}, "mean_interband_ε2_from_800_to_2500_nm": 30}, "structure": {"origin_choice": 2, "cell": {"a": 4.311, "b": 6.978, "c": 5.946}, "sites": [["Ba", "2a", 0.25, 0.25, 0.1059], ["Cu", "4e", 0.25, 0.0676, 0.5849], ["Zn", "2b", 0.25, 0.75, 0.3983]], "relaxed_in": "r²SCAN", "starting_structure": "a calculated one from the Alexandria database"}, "ground_state": {"method": "r²SCAN", "program": "dft", "energy_above_hull_meV_per_atom": 20, "magnetic_order": "none"}, "notes_on_the_results": {"notes": ["The free electrons' plasma energy is 4.41 eV (5.2 along a, 5.2 along b and 2.0 along c). The plasmon is given for light polarised along b, where the crystal conducts best. With the transitions between bands, the lowest plasmon lies at 8.69 eV, where that polarisation's ε₁ rises through zero and ε₂, with the free electrons' part, is 1.4.", "Up to 8 eV, the mean ε₂ of the transitions between bands has a local peak of 6.3 at 3.6 eV. For light polarised along b, the ε₂ of the transitions between bands is already over 1 at 0.3 eV, the lowest energy that is looked at, so no onset is given. A clear window, in which it stays under 1 just above the plasmon, is looked for only where the plasmon lies under 5 eV.", "At 633 nm, by axis, ε is −13 + 8.6i along a, −12 + 10i along b and −1.1 + 17i along c. Depending on the polarisation, it reflects 76% along a, 72% along b and 52% along c, a contrast of 24 points.", "Between 0.5 and 5 eV, a small sphere of it in water absorbs with its most prominent peak at 3.04 eV, where its cross-section for each volume is 63 μm² per μm³ and ε is −3.5 + 4.1i for the polarisation that absorbs most. By 5 eV that cross-section has risen further, to 136. The sphere's plasmon needs ε₁ near −3.5 and a small ε₂.", "From 0.53 eV to 1.82 eV, ε₁ is negative for one polarisation and positive for another, and that is the widest of several such stretches. But to count as hyperbolic it has to be larger in size than ε₂ in both, and no such range is 0.05 eV wide. Within that stretch it comes nearest at 0.92 eV, where ε is −54 + 43i along a, −33 + 36i along b and 11 + 22i along c.", "The remaining notes are on the crystal's structure and ground state.", "The crystal lies 20 meV per atom above another structure of this formula, one from Alexandria in space group R-3m."]}, "run_times": {"this_property": ["r²SCAN single point with independent-particle optics (8 atoms, 350 k-points, 175-point k-mesh for the optics, 123 bands, k·p interpolation between the k-points): 78 s on 4 vCPUs (Intel Xeon)."]}}